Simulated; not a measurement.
{"formula": "LaPtAlO6", "space_group": "P312", "property": "effective masses", "method": {"name": "r²SCAN without spin–orbit coupling or phonons, as the bare bands' conductivity masses, averaged over each edge's carriers at 300 K", "program": "The DFT code and BoltzTraP2 26.3.1", "known_error": "Our tests don't cover masses that fail their checks, or that are from a gap under 0.1 eV."}, "notes": ["Carrier masses, by BoltzTraP2 on the DFT code's bands in r²SCAN without spin–orbit coupling, whose gap is 0.08 eV. They are averaged over the carriers in all of a band edge's valleys at 300 K, with one relaxation time. The figures in these notes are only a guide, and aren't given as values.", "The remaining notes are on the crystal's structure and ground state.", "The magnetic orders were compared without spin–orbit coupling, which is strong on Pt, and can change which is lowest.", "r²SCAN can choose the wrong magnetic order, or give one to a crystal that really has none."], "caution": "Some of these results are doubtful; see the notes after them.", "structure": {"cell": {"a": 5.067, "c": 5.246}, "sites": [["La", "1a", 0, 0, 0], ["Pt", "1d", "1/3", "2/3", 0.5], ["Al", "1f", "2/3", "1/3", 0.5], ["O", "6l", 0.3714, 0.0076, 0.2996]], "relaxed_in": "r²SCAN", "starting_structure": "a calculated one from the Alexandria database"}, "values": {"electron_mass_mₑ": null, "hole_mass_mₑ": null}, "ground_state": {"method": "r²SCAN", "program": "dft", "energy_above_hull_meV_per_atom": 130, "magnetic_order": "antiferromagnetic"}, "notes_on_the_results": {"notes": ["Electrons: 4.98 mₑ in the ab plane and 38.0 along c, with a harmonic mean of 7.01. Their density-of-states mass, with all bands and valleys, is 8.17 mₑ. Two bands of one spin meet at the edge, to within 5 meV.", "Holes: 1.13 mₑ in the ab plane and 31.6 along c, with a harmonic mean of 1.66. Their density-of-states mass, with all bands and valleys, is 3.09 mₑ. At the edge's own wavevector, the next band of its spin lies 0.46 eV lower. Among the states within 0.1 eV of the edge, that vertical distance falls to about 0.32 eV.", "The magnetic cell is twice as large as the crystal's primitive cell. That folds the bands, so the next band can be the same one, brought from another wavevector.", "With a gap under 0.1 eV the masses are unsure, since a slight error in the levels could close it, or change a light mass greatly.", "The remaining notes are on the crystal's structure and ground state.", "Without a U, the gap in r²SCAN of a compound with moments on an open d shell can be several times too narrow.", "By the formula's charges, its Pt has four 5d electrons, and in an octahedron spin–orbit coupling usually leaves such an ion with no moment (J = 0). So the real crystal may well have no moments on Pt, and no order of them. In our tests K₂OsBr₆ and Ba₂YIrO₆ kept their moments even with the coupling, though both are really non-magnetic (Warzanowski et al., doi:10.1103/PhysRevB.108.125120, 2023; and Hammerath et al., arXiv:1707.06027, 2017)."]}, "run_times": {"this_property": ["r²SCAN single point with band energies, 6 runs (18 atoms, 500 k-points, spin-polarised): from 8 s (bands at 2 k-points) to 49 s (bands at 320 k-points) on 16 vCPUs (AMD EPYC), summing to 3.1 min.", "BoltzTraP2, band interpolation and Boltzmann transport (18 atoms, 10 bands, 234 irreducible k-points): 6 s on 4 vCPUs (AMD EPYC).", "Together these used 51 vCPU-minutes."]}}